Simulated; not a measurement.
{"formula": "C6H18MgN4O12S2", "space_group": "P-1", "property": "electric field gradients and quadrupole couplings", "method": {"name": "r²SCAN+rVV10", "program": "dft", "known_error": "In our tests on 74 crystals, 83 quadrupole couplings of various elements lay typically 10% from the measured ones, and within 25% four times in five, though small ones can be far off."}, "notes": ["The gradients are for atoms at rest. Vzz is the tensor's principal value of largest size. A coupling is the size of eQVzz/h, for the isotope's tabulated quadrupole moment Q (Stone, IAEA, INDC(NDS)-0833, 2021). A site's number counts its element's sites in the structure's order.", "Our tests had no ²H, and no ¹⁴N in a molecule. Where water or a CH₃, NH₃ or NH₄ group turns, a measured coupling is an average, and can be far smaller.", "The remaining notes are on the crystal's structure and ground state.", "In a crystal of molecules, the gap in r²SCAN+rVV10 was typically 35 to 45% narrower than by G₀W₀ in our tests."], "caution": "Some of these results are doubtful; see the notes after them.", "structure": {"cell": {"a": 6.934, "b": 7.622, "c": 8.419, "alpha": 73.9, "beta": 74.73, "gamma": 75.29}, "sites": [["N", "2i", 0.2762, 0.5583, 0.6411], ["N", "2i", 0.3397, 0.4111, 0.7596], ["H", "2i", -0.0032, 0.6961, 0.9101], ["H", "2i", 0.0044, 0.8538, 0.3343], ["H", "2i", 0.1178, 0.6195, 0.0529], ["H", "2i", 0.1838, 0.9651, 0.2583], ["H", "2i", 0.1507, 0.5635, 0.5976], ["H", "2i", 0.2931, 0.1877, 0.8388], ["H", "2i", 0.4031, 0.9841, 0.8268], ["H", "2i", 0.3596, 0.8176, 0.5052], ["H", "2i", 0.4172, 0.6509, 0.1175], ["Mg", "1a", 0, 0, 0], ["C", "2i", 0.3899, 0.6888, 0.597], ["C", "2i", 0.4599, 0.3791, 0.3084], ["C", "2i", 0.4986, 0.5525, 0.2086], ["O", "2i", 0.0821, 0.7308, 0.9675], ["O", "2i", 0.0895, 0.9092, 0.2295], ["O", "2i", 0.1124, 0.2953, 0.4795], ["O", "2i", 0.1709, 0.3819, 0.1732], ["O", "2i", 0.2838, 0.055, 0.8875], ["O", "2i", 0.3443, 0.0813, 0.3148], ["S", "2i", 0.2584, 0.2772, 0.3207]], "relaxed_in": "r²SCAN+rVV10", "starting_structure": "a measured one from the Crystallography Open Database"}, "values": {"sites": {"N1": {"Vzz_1e21_V_per_m2": -5.46, "asymmetry": 0.97, "isotope": "14N", "quadrupole_coupling_size_MHz": 2.7, "highest_NQR_line_MHz": 2.68}, "N2": {"Vzz_1e21_V_per_m2": -7.91, "asymmetry": 0.98, "isotope": "14N", "quadrupole_coupling_size_MHz": 3.91, "highest_NQR_line_MHz": 3.89}, "H1": {"Vzz_1e21_V_per_m2": 3.58, "asymmetry": 0.15, "isotope": "2H", "quadrupole_coupling_size_MHz": 0.248, "highest_NQR_line_MHz": 0.195}, "H2": {"Vzz_1e21_V_per_m2": 3.63, "asymmetry": 0.13, "isotope": "2H", "quadrupole_coupling_size_MHz": 0.251, "highest_NQR_line_MHz": 0.197}, "H3": {"Vzz_1e21_V_per_m2": 3.73, "asymmetry": 0.14, "isotope": "2H", "quadrupole_coupling_size_MHz": 0.258, "highest_NQR_line_MHz": 0.202}, "H4": {"Vzz_1e21_V_per_m2": 3.62, "asymmetry": 0.12, "isotope": "2H", "quadrupole_coupling_size_MHz": 0.25, "highest_NQR_line_MHz": 0.195}, "H5": {"Vzz_1e21_V_per_m2": 3.18, "asymmetry": 0.16, "isotope": "2H", "quadrupole_coupling_size_MHz": 0.22, "highest_NQR_line_MHz": 0.173}, "H6": {"Vzz_1e21_V_per_m2": 2.92, "asymmetry": 0.16, "isotope": "2H", "quadrupole_coupling_size_MHz": 0.202, "highest_NQR_line_MHz": 0.159}, "H7": {"Vzz_1e21_V_per_m2": 3.87, "asymmetry": 0.12, "isotope": "2H", "quadrupole_coupling_size_MHz": 0.267, "highest_NQR_line_MHz": 0.209}, "H8": {"Vzz_1e21_V_per_m2": 2.78, "asymmetry": 0.08, "isotope": "2H", "quadrupole_coupling_size_MHz": 0.192, "highest_NQR_line_MHz": 0.148}, "H9": {"Vzz_1e21_V_per_m2": 2.92, "asymmetry": 0.09, "isotope": "2H", "quadrupole_coupling_size_MHz": 0.202, "highest_NQR_line_MHz": 0.156}, "Mg": {"Vzz_1e21_V_per_m2": -0.45, "asymmetry": 0.36, "isotope": "25Mg", "quadrupole_coupling_size_MHz": 2.16, "highest_NQR_line_MHz": 0.631}, "C1": {"Vzz_1e21_V_per_m2": -2.51, "asymmetry": 0.34}, "C2": {"Vzz_1e21_V_per_m2": 1.08, "asymmetry": 0.52}, "C3": {"Vzz_1e21_V_per_m2": -1.9, "asymmetry": 0.96}, "O1": {"Vzz_1e21_V_per_m2": -14.4, "asymmetry": 0.73, "isotope": "17O", "quadrupole_coupling_size_MHz": 8.92, "highest_NQR_line_MHz": 2.47}, "O2": {"Vzz_1e21_V_per_m2": -14.1, "asymmetry": 0.77, "isotope": "17O", "quadrupole_coupling_size_MHz": 8.71, "highest_NQR_line_MHz": 2.39}, "O3": {"Vzz_1e21_V_per_m2": 12.5, "asymmetry": 0.09, "isotope": "17O", "quadrupole_coupling_size_MHz": 7.76, "highest_NQR_line_MHz": 2.33}, "O4": {"Vzz_1e21_V_per_m2": 12.6, "asymmetry": 0.25, "isotope": "17O", "quadrupole_coupling_size_MHz": 7.81, "highest_NQR_line_MHz": 2.32}, "O5": {"Vzz_1e21_V_per_m2": -13.6, "asymmetry": 0.77, "isotope": "17O", "quadrupole_coupling_size_MHz": 8.41, "highest_NQR_line_MHz": 2.31}, "O6": {"Vzz_1e21_V_per_m2": 12.5, "asymmetry": 0.18, "isotope": "17O", "quadrupole_coupling_size_MHz": 7.74, "highest_NQR_line_MHz": 2.31}, "S": {"Vzz_1e21_V_per_m2": -1.05, "asymmetry": 0.26, "isotope": "33S", "quadrupole_coupling_size_MHz": 1.76, "highest_NQR_line_MHz": 0.891}}}, "ground_state": {"method": "r²SCAN+rVV10", "program": "dft", "energy_above_hull_meV_per_atom": 163, "magnetic_order": "none"}, "notes_on_the_results": {"notes": ["By Löwdin's projections, N1's p orbital along the axis of Vzz holds 1.47 electrons, and the two across it 1.19 each on average; N2's p orbital along the axis of Vzz holds 1.50 electrons, and the two across it 1.14 each on average. These counts move charge from anions to cations, so they compare only between sites with like neighbours, and to about 0.03 electron. In our tests such counts followed large changes of a gradient, but not always those of about 10%.", "Where the asymmetry is near 1, Vzz's sign and axis say little.", "The remaining notes are on the crystal's structure and ground state.", "Its volume ends 5% smaller than in the measured structure from which it began. The calculation leaves out thermal and zero-point expansion."]}, "run_times": {"this_property": ["r²SCAN+rVV10 single point with electric field gradients (43 atoms, 100 k-points): 18 s on 16 vCPUs (AMD EPYC).", "r²SCAN+rVV10 single point (43 atoms, 100 k-points): 21 s on 16 vCPUs (AMD EPYC).", "Together these used 10 vCPU-minutes."]}}